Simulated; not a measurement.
{"formula": "Zr2TaRh3", "space_group": "Immm", "property": "relaxed structure and formation energy", "method": {"name": "r²SCAN", "program": "dft", "known_error": "On alloys and other crystals with few anions or none in our tests, it missed measured formation enthalpies by 0.05 eV per atom and volumes by 1.5% on average. Its competing phases and elements may have used any of our builds. Put on one zero, their energies agreed within 0.13 meV per atom in nine of ten, but about one magnetic run in fifty ended in another state."}, "notes": ["A learned potential took the relaxation's first steps, and DFT finished it. No distortion of lower symmetry was looked for, except any that an order of spins or orbitals brings, so the crystal may be unstable against one.", "The values with spin–orbit coupling rest on a further run, with no atom moved. All the others leave it out.", "The hull is built from a list of measured and predicted phases of these elements, in the same method. Most of those were relaxed by a learned potential and then loosely by DFT, which in a few left the potential's cell as it was.", "In our tests the cohesive energies of 22 transition metals missed by 0.4 eV per atom on average, and a compound carries its elements' errors in proportion.", "The states at the Fermi level are averaged over about 0.1 eV.", "A label such as Rh1 counts that element's sites, in the structure's order.", "The formation energy is relative to ω-Zr (lower in r²SCAN than its usual form), bcc Ta and fcc Rh.", "Our list of phases has no other structure of this formula, so none was compared."], "values": {"formation_energy_eV_per_atom": -0.756, "energy_above_hull_meV_per_atom": 12, "cohesive_energy_eV_per_atom": 6.7, "band_gap_eV": 0.0, "states_at_fermi_level_per_eV_per_atom": 0.41, "unenhanced_sommerfeld_coefficient_mJ_per_K2_per_mol_of_atoms": 0.97, "density_g_per_cm3": 10.58, "volume_Å3_per_atom": 17.58, "magnetic_order": "none", "formation_energy_with_spin_orbit_eV_per_atom": -0.759, "band_gap_with_spin_orbit_eV": 0.0, "states_at_fermi_level_with_spin_orbit_per_eV_per_atom": 0.41, "dimensions_of_bonding": 3, "is_polar": false, "nearest_neighbours_Å": {"Ta–Rh": 2.63, "Zr–Rh": 2.76}, "neighbours": {"Zr": "7 Rh (4 at 2.76, 1 at 2.78 and 2 at 3.09 Å), 6 Zr (2 at 3.30 and 4 at 3.50 Å) and 2 Ta at 3.39 Å", "Ta": "8 Rh (4 at 2.63 and 4 at 2.71 Å), 2 Ta at 3.30 Å and 4 Zr at 3.39 Å", "Rh1": "4 Ta at 2.71 Å, 6 Rh (4 at 2.97 and 2 at 3.30 Å) and 4 Zr at 3.09 Å", "Rh2": "2 Ta at 2.63 Å, 5 Zr (4 at 2.76 and 1 at 2.78 Å) and 2 Rh at 2.97 Å"}, "lowest_mixture_of_other_formulas": [{"formula": "Zr5TaRh6", "space_group": "C2/m", "share_of_atoms": 0.667, "formation_energy_eV_per_atom": -0.823, "structure_is_by_analogy": true}, {"formula": "Zr2TaRh5", "space_group": "Pbam", "share_of_atoms": 0.222, "formation_energy_eV_per_atom": -0.807, "structure_is_by_analogy": true}, {"formula": "Ta3Rh", "space_group": "Pm-3n", "share_of_atoms": 0.111, "formation_energy_eV_per_atom": -0.364, "structure_is_by_analogy": true}], "energy_above_that_mixture_meV_per_atom": 12}, "structure": {"cell": {"a": 3.296, "b": 4.295, "c": 14.898}, "sites": [["Zr", "4i", 0, 0, 0.3243], ["Ta", "2b", 0, 0.5, 0.5], ["Rh", "2d", 0.5, 0, 0.5], ["Rh", "4i", 0, 0, 0.1379]], "relaxed_in": "r²SCAN", "before_relaxation": {"source": "a calculated one from the Alexandria database", "space_group": "Immm", "cell": {"a": 3.317, "b": 4.329, "c": 14.958}, "sites": [["Zr", "4i", 0, 0, 0.3242], ["Ta", "2b", 0, 0.5, 0.5], ["Rh", "2d", 0.5, 0, 0.5], ["Rh", "4i", 0, 0, 0.1383]]}}, "notes_on_the_results": {"notes": ["No lower state came from starting with parallel or opposed spins."]}, "run_times": {"relaxation_and_ground_state": ["The learned potential PET-MAD, first guess at the structure, which DFT may not use (6 atoms): 10 s on 4 vCPUs (AMD EPYC).", "r²SCAN single point, 9 runs: from 8 s (6 atoms, 336 k-points, light settings) to 26 s (12 atoms, 168 k-points, spin-polarised, light settings) on 4 vCPUs (AMD EPYC), summing to 1.9 min.", "r²SCAN single point, 3 runs (12 atoms, spin-polarised, light settings): from 15 s (200 k-points) to 18 s (240 k-points) on 16 vCPUs (AMD EPYC), summing to 49 s.", "r²SCAN relaxation (6 atoms, 400 k-points, 6 steps): 18 s on 4 vCPUs (AMD EPYC).", "r²SCAN relaxation (6 atoms, 972 k-points, 4 steps): 12 s on 16 vCPUs (AMD EPYC).", "r²SCAN single point with band energies (6 atoms, 405 k-points, bands at 340 k-points): 9 s on 16 vCPUs (AMD EPYC).", "r²SCAN single point with density of states (6 atoms, 200 k-points, 1,600-point k-mesh for the density of states): 14 s on 4 vCPUs (AMD EPYC).", "r²SCAN+SOC single point with density of states (6 atoms, 200 k-points, 1,600-point k-mesh for the density of states): 18 s on 16 vCPUs (AMD EPYC).", "Together these used 34 vCPU-minutes."]}}